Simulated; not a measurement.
{"property": "adsorption energy", "adsorbate": "TiCp(OMe)3", "adsorbate_name": "(cyclopentadienyl)trimethoxotitanium", "adsorbate_formula": "C8H14O3Ti", "surface": "bare Cu(111)", "series": ["Adsorption of compounds of Ti on bare Cu(111), changing the ligands", "Adsorption of TiCp(OMe)3 on the metals, nitrides and oxides that meet in selective deposition, changing the surface"], "definition": "The energy of the slab with one adsorbate, less those of the relaxed clean slab and the free adsorbate, so that a negative one means binding. It has no zero-point, thermal or spin–orbit term.", "method": "Plane-wave PAW DFT, with a dipole correction and Gaussian smearing of 0.2 eV, extrapolated to none. r²SCAN+rVV10 relaxed the slabs at a cutoff of 570 eV with a shifted 2×2 mesh, and their energies are single points with a shifted 4×4 mesh. rev-vdW-DF2 and vdW-DF2 each relaxed the lowest structure and its references again, with no search of its own (so a looser form may be lower in it) and with the slab scaled to its own lattice, at 510 eV (570 for vdW-DF2). The free adsorbate is in a box, at Γ with 0.01 eV of smearing, relaxed from a conformer that the learned potential OrbMol chose. The DFT code's cutoffs are the middle of a smooth edge, and its single points have its search for lower electronic states. The slab's runs have no spin, and that with the adsorbate was tested for a magnetic state.", "slab": "The slab was cut from the bulk crystal, with 4 atomic layers. The lowest 2 are held at the bulk's places. Its cell has 64 Cu, and one adsorbate on one side, which is 1.14 per nm².", "search": "The learned potential PET-MAD with D3 and another learned potential proposed poses from 240 starts and 48 further moves. DFT took a few steps in 14 trials, and went on to relax 4. The search was for the whole molecule, and didn't look for its reactions, whose products may lie much lower. A further search with PET-MAD, from 80 more starts, let the molecule's ligands slip on its metal, and DFT's trials include its best whole poses. Starts were put in contact, so a barrier may lie between the gas and a structure here.", "known_errors": "Against 16 measured energies of NH₃ and small organic molecules on Cu, Ag, Au and Pt, r²SCAN+rVV10 failed our check. It missed them by 0.22 eV on average (31% of their mean), always binding too strongly, and changes between like cases by 0.22 eV (42%). The other methods' errors in the energies were 11% in rev-vdW-DF2, 34% in vdW-DF2 and 55% in RPBE (4 cases). None of those adsorbates had Ti. Against the RPA on its own structures, on Cu, Ru, Mo and TiN, r²SCAN+rVV10 bound molecules more strongly by 0.42 eV on average (44%, in 38 cases), and atoms and radicals by 0.45 eV (12%, in 17). rev-vdW-DF2 did so by 21% and 13%. In 70 random cases, two searches that were at least as thorough as this one differed by over 0.05 eV in five (by up to 1.2 eV, or about 50%), and in a sixth only one of them found a minimum with the molecule whole. So a lower structure is missed in a few per cent or more. In 25 cases, 1.3 to 2 times the area moved the energy by 0.02 eV on average (1%), and 0.19 at most. On ten metallic faces two more held layers moved CO's and O's energies by 0.06 eV on average (2%), and by 0.13 at most.", "adsorption_energy_eV": {"r²SCAN+rVV10": -1.27, "rev-vdW-DF2": -0.86, "vdW-DF2": -0.69}, "agreement": "The 3 functionals agree on the sign. They span 0.58 eV, or 46% of r²SCAN+rVV10's value.", "log10_of_the_desorption_rate_per_s": {"about": "Only an estimate, which takes the binding energy for the barrier. Its prefactor of 1e16 per second is assumed, and could be off by two or three powers of ten. Each 0.1 eV of error in the energy is about another, and r²SCAN+rVV10 mostly binds too strongly, so the true rate is probably higher, and may lie outside the range. A reaction may come first.", "150 °C": {"r²SCAN+rVV10": 1, "range_over_the_functionals": [1, 8]}, "300 °C": {"r²SCAN+rVV10": 5, "range_over_the_functionals": [5, 10]}}, "in_r²SCAN+rVV10": {"geometry": {"about": "A bond here is a distance within 0.4 Å of the sum of two covalent radii, or 0.3 Å with H.", "binding": "2 of its O are each bonded to 1 Cu of the surface.", "bonds_to_the_surface": {"adsorbate O (which had bonds to 1 C and 1 Ti) to surface Cu": {"ang": [2.13, 2.14], "bond_index_ICOBI": [0.11, 0.11]}}, "height_of_its_lowest_O_over_the_outermost_Cu_ang": 2.24, "its_most_changed_bonds_free_and_adsorbed_ang": {"Ti–O": [[1.808, 1.865], [1.826, 1.864], [1.816, 1.836]], "C–O": [[1.391, 1.422], [1.395, 1.422], [1.391, 1.417]], "Ti–C": [[2.405, 2.374], [2.379, 2.407], [2.383, 2.397], [2.384, 2.375]]}, "largest_move_in_the_slab_but_for_H_ang": {"Cu": 0.14}, "shortest_distance_to_its_periodic_images_ang": 3.17}, "parts_of_the_energy_eV": {"straining_the_slab": 0.12, "straining_the_adsorbate": 0.27, "between_its_periodic_images_without_the_slab": -0.03, "joining_the_two_in_those_shapes": -1.63}, "rVV10's_term_within_the_whole_eV": -0.84, "bader_charges_e": {"net_on_the_adsorbate's_atoms": -0.11, "at_its_closest_bonds_before_and_after": {"adsorbate O (which had bonds to 1 C and 1 Ti)": [-1.15, -1.16], "surface Cu": [-0.03, 0.14]}}, "dipole_of_the_free_adsorbate_debye": 1.83, "work_function_clean_and_covered_eV": [4.93, 3.54], "d_band_centre_of_the_clean_site_from_the_fermi_level_eV": {"Cu": -2.6}, "other_relaxed_structures": [{"binding": "2 of its O are each bonded to 1 Cu of the surface.", "closest_bonds": ["adsorbate O (which had bonds to 1 C and 1 Ti) to surface Cu, 2.16 Å", "adsorbate O (which had bonds to 1 C and 1 Ti) to surface Cu, 2.16 Å"], "energy_from_the_same_zero_eV": -1.19}, {"binding": "Its O is near enough to the surface's Cu for a long or partial bond.", "closest_bonds": ["adsorbate O (which had bonds to 1 C and 1 Ti) to surface Cu, 2.39 Å"], "energy_from_the_same_zero_eV": -1.11}], "structure": {"about": "In Å, from the slab's nearest atom, with z along the outward normal.", "cell_ang": [[10.07, 0.0, 0.0], [-5.035, 8.721, 0.0], [0.0, 0.0, 27.0]], "adsorbate": ["Ti -0.98 -0.89 3.07", "C -2.14 1.13 3.64", "C -1.65 0.55 4.83", "C -2.31 -0.69 5.02", "C -3.21 -0.87 3.95", "C -3.11 0.25 3.10", "H -1.82 2.06 3.19", "H -0.87 0.95 5.47", "H -2.11 -1.39 5.82", "H -3.85 -1.73 3.78", "H -3.65 0.41 2.18", "C -1.76 -3.67 2.74", "O -1.35 -2.46 2.13", "H -2.84 -3.82 2.58", "H -1.55 -3.65 3.81", "H -1.22 -4.51 2.28", "C 1.14 1.07 2.72", "O 0.25 0.13 2.11", "H 1.26 0.84 3.78", "H 0.75 2.08 2.59", "H 2.12 1.00 2.22", "C 1.35 -2.31 3.72", "O 0.23 -1.61 4.24", "H 1.96 -1.66 3.08", "H 1.95 -2.67 4.55", "H 1.04 -3.16 3.10"], "nearest_atoms_of_the_slab": ["Cu 0.00 0.00 0.00", "Cu -1.29 -2.23 0.00", "Cu -2.54 -0.02 -0.14", "Cu 2.54 -0.04 -0.17", "Cu 0.01 -4.41 -0.16", "Cu -5.05 -0.03 -0.15", "Cu -2.55 -4.41 -0.18", "Cu 1.25 2.18 -0.18", "Cu -3.79 2.15 -0.15", "Cu 3.77 2.15 -0.16", "Cu -3.82 -2.21 -0.15", "Cu 1.27 -2.23 -0.15", "Cu -1.28 2.18 -0.15", "Cu -5.06 -4.39 -0.13", "Cu 3.76 -2.21 -0.13", "Cu 2.51 -4.39 -0.12"]}}, "as_the_other_functionals_relaxed_it": {"rev-vdW-DF2": {"lattice_longer_by_percent": 1.3, "bond_from_its_O_to_Cu_ang": 2.23}, "vdW-DF2": {"lattice_longer_by_percent": 5.4, "binding": "No atom of it is within bonding distance of the surface, and it has no ordinary hydrogen bond.", "distance_from_its_O_to_Cu_ang": 2.72}}, "orbital_levels_from_the_vacuum_eV": {"about": "An empty level within 1.2 eV of the vacuum is left out.", "r²SCAN+rVV10": {"free_adsorbate": {"highest_filled": -5.82, "lowest_empty": -1.52}}}, "runs_below": "They are those on the slab with its adsorbate, and any that ran out of memory. The references' had like inputs, and are left out with their warnings. The first steps were stopped after six on purpose, which the DFT code can call a failure.", "run_times": ["relaxations with a learned potential, and not DFT (90 atoms): 34 s on one shared H100.", "search for poses with the learned potential PET-MAD-S 1.6.0 and D3, 2 runs (90 atoms): 863 to 1,454 s each on 16 vCPUs (AMD EPYC, Intel Xeon).", "r²SCAN+rVV10 first steps from several poses in the DFT code, 4 runs (90 atoms): 476 to 1,141 s each on 8 vCPUs (AMD EPYC).", "r²SCAN+rVV10 relaxation, 5 runs (90 atoms): 140 to 691 s each on 8 vCPUs (AMD EPYC, Intel Xeon).", "r²SCAN+rVV10 single point (90 atoms): 1,248 s on 32 vCPUs (Intel Xeon).", "r²SCAN+rVV10 single point, 2 runs (90 atoms): 417 to 480 s each on 16 vCPUs (AMD EPYC).", "rev-vdW-DF2 relaxation (90 atoms): 643 s on 8 vCPUs (AMD EPYC).", "rev-vdW-DF2 single point (90 atoms): 138 s on 16 vCPUs (AMD EPYC).", "vdW-DF2 relaxation (90 atoms): 1,067 s on 8 vCPUs (AMD EPYC).", "vdW-DF2 single point (90 atoms): 198 s on 16 vCPUs (AMD EPYC)."]}